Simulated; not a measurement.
{"formula": "TiNbMnCo", "space_group": "P4mm", "property": "relaxed structure and formation energy", "method": {"name": "r²SCAN", "program": "dft", "known_error": "On magnetic metals in our tests, it missed measured formation enthalpies by 0.08 eV per atom and volumes by 2% on average. Its competing phases and elements may have used any of our builds. Put on one zero, their energies agreed within 0.13 meV per atom in nine of ten, but about one magnetic run in fifty ended in another state."}, "notes": ["A learned potential took the relaxation's first steps, and DFT finished it. No distortion of lower symmetry was looked for, except any that an order of spins or orbitals brings, so the crystal may be unstable against one.", "The hull is built from a list of measured and predicted phases of these elements, in the same method. Most of those were relaxed by a learned potential and then loosely by DFT, which in a few left the potential's cell as it was.", "In our tests the cohesive energies of 22 transition metals missed by 0.4 eV per atom on average, and a compound carries its elements' errors in proportion.", "The states at the Fermi level are averaged over about 0.1 eV.", "Our list of phases has no other structure of this formula, so none was compared.", "r²SCAN puts the magnetic metals Cr, Fe and Co too low in energy beside many of their compounds, so one that has been made can seem unstable, most of all where that element is among its competing phases. In our tests, the formation energies of CoSb, Co₂P, Zr₂Co, HfCo₂, FeGe, FeSi and Cr₃Si lay about 0.1 to 0.2 eV per atom above measured ones, but those of Pt's alloys with Cr or Fe (CrPt₃, FePt, FePt₃ and Fe₃Pt) lay about as far below.", "r²SCAN can give a metal moments that are too large, or that the real one lacks, and can choose the wrong order."], "values": {"formation_energy_eV_per_atom": -0.16, "energy_above_hull_meV_per_atom": 70, "cohesive_energy_eV_per_atom": 4.93, "band_gap_eV": 0.0, "states_at_fermi_level_per_eV_per_atom": 0.67, "unenhanced_sommerfeld_coefficient_mJ_per_K2_per_mol_of_atoms": 1.58, "density_g_per_cm3": 7.68, "volume_Å3_per_atom": 13.76, "magnetic_order": "ferromagnetic", "kind_of_order_is_decided_in_this_method": true, "net_moment_μB_per_formula_unit": 1.04, "dimensions_of_bonding": 3, "is_polar": true, "nearest_neighbours_Å": {"Nb–Mn": 2.6, "Ti–Mn": 2.6, "Ti–Co": 2.61}, "neighbours": {"Ti": "4 Mn at 2.60 Å, 4 Co at 2.61 Å, 2 Nb at 2.94 and 3.06 Å and 4 Ti at 3.03 Å", "Nb": "4 Mn at 2.60 Å, 4 Co at 2.66 Å, 2 Ti at 2.94 and 3.06 Å and 4 Nb at 3.03 Å", "Mn": "4 Ti at 2.60 Å, 4 Nb at 2.60 Å, 2 Co at 2.95 and 3.05 Å and 4 Mn at 3.03 Å", "Co": "4 Ti at 2.61 Å, 4 Nb at 2.66 Å, 2 Mn at 2.95 and 3.05 Å and 4 Co at 3.03 Å"}, "lowest_mixture_of_other_formulas": [{"formula": "Ti2MnCo3", "space_group": "P-3m1", "share_of_atoms": 0.375, "formation_energy_eV_per_atom": -0.4, "structure_is_by_analogy": true}, {"formula": "Ti2MnCo", "space_group": "P4/mmm", "share_of_atoms": 0.25, "formation_energy_eV_per_atom": -0.291, "structure_is_from": "OQMD"}, {"formula": "NbMn2", "space_group": "Ama2", "share_of_atoms": 0.188, "formation_energy_eV_per_atom": -0.037}, {"formula": "Nb", "share_of_atoms": 0.188}], "energy_above_that_mixture_meV_per_atom": 70}, "structure": {"cell": {"a": 3.03, "c": 5.995}, "sites": [["Ti", "1a", 0, 0, 0], ["Nb", "1a", 0, 0, 0.4903], ["Mn", "1b", 0.5, 0.5, 0.2445], ["Co", "1b", 0.5, 0.5, 0.7528]], "relaxed_in": "r²SCAN", "before_relaxation": {"source": "a calculated one from the Alexandria database", "space_group": "P4mm", "cell": {"a": 3.033, "c": 5.986}, "sites": [["Ti", "1a", 0, 0, 0], ["Nb", "1a", 0, 0, 0.4941], ["Mn", "1b", 0.5, 0.5, 0.2421], ["Co", "1b", 0.5, 0.5, 0.7566]]}}, "notes_on_the_results": {"notes": ["The formation energy is relative to ω-Ti (lower in r²SCAN than its usual form), bcc Nb, antiferromagnetic δ-Mn (lower in r²SCAN than its usual form) and ferromagnetic fcc Co (lower in r²SCAN than its usual form)."]}, "run_times": {"relaxation_and_ground_state": ["The learned potential PET-OMat, first guess at the structure, which DFT may not use (4 atoms): 8 s on 4 vCPUs (Intel Xeon).", "r²SCAN single point, 20 runs: from 5 s (4 atoms, 810 k-points, light settings) to 62 s (8 atoms, 392 k-points, spin-polarised, light settings) on 4 vCPUs (Intel Xeon), summing to 9.2 min.", "r²SCAN single point (8 atoms, 1,936 k-points, spin-polarised): 12 s on 16 vCPUs (AMD EPYC).", "r²SCAN relaxation, 2 runs (4 atoms, spin-polarised): 26 s (648 k-points, 6 steps) and 75 s (576 k-points, 10 steps) on 4 vCPUs (Intel Xeon).", "r²SCAN relaxation, 5 runs (spin-polarised): from 7 s (8 atoms, 324 k-points, 5 steps) to 35 s (4 atoms, 3,872 k-points, 5 steps) on 16 vCPUs, summing to 98 s.", "r²SCAN single point, 2 runs (4 atoms, spin-polarised, light settings): 46 s (810 k-points) and 49 s (784 k-points) on 4 vCPUs (Intel Xeon).", "r²SCAN single point with band energies (4 atoms, 3,872 k-points, bands at 337 k-points, spin-polarised): 13 s on 16 vCPUs (AMD EPYC).", "Together these used 83 vCPU-minutes."]}}